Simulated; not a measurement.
{"formula": "ReTe2", "space_group": "P-1", "property": "large polarons", "method": {"name": "r²SCAN+rVV10, by Fröhlich's model and Feynman's solution of it, from the band masses, the Born charges and the vibrations at Γ, with the response to a field in r²SCAN", "program": "dft", "known_error": "In our tests on six simple semiconductors and halides, the electrons' coupling lay within 20% of the value that follows from measurements in five (listed by Devreese, arXiv:cond-mat/0004497) and was half of it in CuCl (whose measured phonon we took from memory), and holes, edges of d or f bands and compounds of Pb, Bi or Po weren't tested."}, "notes": ["Spin–orbit coupling is left out. Where an edge is made of the levels of Re or Te, other than s levels, it can change that carrier's mass severalfold, and the other values change with the mass.", "Masses are in electron masses, at the polar phonons' energy from each band edge, and α is the Fröhlich coupling. The model leaves out short-range forces, which can trap a carrier whatever its α.", "Here k is in the reciprocal vectors of the cell that is given.", "The remaining notes are on the crystal's structure and ground state.", "Without spin–orbit coupling, a narrow gap in r²SCAN+rVV10 of a compound of Sb, Te, Hg or Tl can be too wide as well as too narrow."], "caution": "Some of these results are doubtful; see the notes after them.", "structure": {"cell": {"a": 7.047, "b": 7.173, "c": 7.476, "alpha": 71.29, "beta": 76.75, "gamma": 60.98}, "sites": [["Re", "2i", 0.0109, 0.2981, 0.0035], ["Re", "2i", 0.4241, 0.3204, 0.0112], ["Te", "2i", 0.1128, 0.359, 0.2929], ["Te", "2i", 0.1659, 0.85, 0.185], ["Te", "2i", 0.3411, 0.6799, 0.7449], ["Te", "2i", 0.3784, 0.1228, 0.7865]], "relaxed_in": "r²SCAN+rVV10", "starting_structure": "a calculated one from the Materials Project"}, "values": {"electron_frohlich_coupling": 0.18, "electron_polaron_binding_meV": 3.9, "electron_polaron_mass_m_e": 0.98, "hole_frohlich_coupling": 0.145, "hole_polaron_binding_meV": 3.1, "hole_polaron_mass_m_e": 0.65, "mean_longitudinal_polar_phonon_meV": 22}, "ground_state": {"method": "r²SCAN+rVV10", "program": "dft", "energy_above_hull_meV_per_atom": 60, "magnetic_order": "none"}, "notes_on_the_results": {"notes": ["ε∞ is 13.97 and ε₀ is 15.7, and 1/ε∞ − 1/ε₀, as a mean over directions, is 0.00738. The longitudinal polar modes that screen most lie between 16 and 26 meV.", "Electrons, at a point near k = (−0.27, 0.4, 0.16): the conductivity mass is 0.95, and α uses ⟨√m⟩² = 0.97. Summed over the polar modes, α is 0.18, and with a mean phonon of 22 meV the length √(ħ/2mω) is 13.4 Å. The polaron is bound by 3.9 meV, and its mass is 0.98. With the band's anisotropy, the coupling adds to the polaron's mass, to first order, as α = 0.20 would in a round band. By direction and band, the masses run from about 0.56 to 1.7 or more, so one mass stands for them only roughly.", "Holes, at a point near k = (0.3, 0.17, 0.13): the conductivity mass is 0.64, and α uses ⟨√m⟩² = 0.60. Summed over the polar modes, α is 0.14, and with a mean phonon of 22 meV the length √(ħ/2mω) is 17.2 Å. The polaron is bound by 3.1 meV, and its mass is 0.65. By direction and band, the masses run from about 0.37 to 1.2 or more, so one mass stands for them only roughly. At 0.22 Å⁻¹ from this edge the band is still within 0.03 eV of it, where even the heaviest fitted mass would put it 0.15 eV away. So the band is flatter along that way than the model takes it to be, or has another valley there, and these carriers' values are rough.", "Each band within 0.12 eV of an edge is calculated out to 0.4 Å⁻¹ from it, and interpolated smoothly between the calculated directions. The conductivity mass is from the carriers' mean squared speed in those bands, by Boltzmann's weights. Their kT is set to two fifths of the phonons' energy, so that a parabolic band's current would be carried at that energy.", "For the coupling and the range of masses, a band is taken as a parabola in each direction, which understates α and the polaron's mass where it flattens further out. Where it doesn't reach the phonons' energy, the parabola is fitted where it comes nearest to that, and is rough. In the coupling, a split-off band counts by its Boltzmann factor at 300 K, or is left out if it's over 0.04 eV away and flat in some direction. A polaron's mass is the conductivity mass times the factor that Feynman's whole solution gives for the ellipsoid that best fits its band.", "With so narrow a calculated gap, ε∞ and a light band's mass can be far off, and the polarons' values with them."]}, "run_times": {"this_property": ["r²SCAN+rVV10 finite-difference Γ-point phonons with their ground state (12 atoms, 100 k-points): 4.9 min on 16 vCPUs (AMD EPYC).", "r²SCAN DFPT permittivity and Born charges with their ground state (12 atoms, 100 k-points, further k-points of its own for the field's response): 7 s on one H100 GPU.", "r²SCAN+rVV10 single point with band energies, 4 runs (12 atoms, 100 k-points): from 6 s (bands at 1 k-point) to 31 s (bands at 393 k-points) on 16 vCPUs (AMD EPYC), summing to 73 s.", "Together these used 98 vCPU-minutes and 7 s of an H100."]}}